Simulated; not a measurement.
{"formula": "Na4Bi3VSe8", "space_group": "R-3m", "property": "orbital make-up of the electronic states", "method": {"name": "r²SCAN+rVV10, with Löwdin's projections of the states", "program": "our DFT code", "known_error": "In our tests on 61 crystals, our DFT code and VASP agreed within 0.05 eV on a centre and 1 point on a share nine times in ten, but another choice of orbitals often changes a share by 10 to 60% of itself, and typically moves a centre by 0.1 eV, or by 0.3 for an early metal's d and 0.7 for a metal's p."}, "notes": ["Our DFT code projects the states on free atoms' orbitals, made orthogonal by Löwdin's method, and our own script averages over energy, so counts and shares are approximate.", "The values leave out spin–orbit coupling.", "The remaining notes are on the crystal's structure and ground state.", "Without spin–orbit coupling, the gap in r²SCAN+rVV10 of a compound of Pb, Bi or Po can be far wider than the real one, as it is in PbTe and Bi₂Te₃.", "r²SCAN+rVV10 can choose the wrong magnetic order, or give one to a crystal that really has none."], "caution": "The crystal's structure or ground state is in some doubt; see the notes after the results.", "structure": {"cell": {"a": 8.186, "c": 20.777}, "sites": [["Na", "3a", 0, 0, 0], ["Na", "9e", 0.5, 0, 0], ["Bi", "9d", 0.5, 0, 0.5], ["V", "3b", 0, 0, 0.5], ["Se", "6c", 0, 0, 0.2492], ["Se", "18h", 0.1527, 0.8473, 0.5752]], "relaxed_in": "r²SCAN+rVV10", "starting_structure": "a calculated one from the Alexandria database"}, "values": {"filled_shells": null, "shares_of_the_band_edges_percent": null}, "ground_state": {"method": "r²SCAN+rVV10", "program": "our DFT code", "energy_above_hull_meV_per_atom": 30, "magnetic_order": "ferromagnetic", "kind_of_order_is_decided_in_this_method": false}, "notes_on_the_results": {"notes": ["A run for this analysis departs from the ground state's: the bands overlap by at least 0.05 eV where they had a gap of 0.34, though this report still divides filled states from empty ones at the valence-band top. So one of the two isn't converged, or they are in different states. For that reason its figures, which follow, don't count as the crystal's values. Filled states per atom, of the shells that this analysis covers, with their centre, and in brackets their mean energies around the 10% and the 90% mark: Bi 6s, 2.0 electrons at −10.45 eV (−13.90 to −3.39); Bi 6p, 2.3 electrons at −4.47 eV (−11.48 to −2.35); V 3d, 3.9 electrons at −1.29 eV (−3.35 to −0.09); Se 4p, 4.8 electrons at −2.52 eV (−4.44 to −1.09). Energies are from the valence-band top, and states are counted down to −17 eV. A shell may have gaps between its marks, and a little weight in a distant band can pull either one far out.", "A run for this analysis departs from the ground state's: the bands overlap by at least 0.05 eV where they had a gap of 0.34, though this report still divides filled states from empty ones at the valence-band top. So one of the two isn't converged, or they are in different states. For that reason its figures, which follow, don't count as the crystal's values. States within 0.3 eV of the valence-band top: 60% V 3d, 32% Se 4p, 3% Bi 6s, 2% Bi 6p and 3% in other orbitals. The highest filled state itself is 64% V 3d, 30% Se 4p, 3% Bi 6s and 1% Bi 6p. States within 0.3 eV of the conduction-band bottom: 59% V 3d, 35% Se 4p, 4% Bi 6s and 1% Bi 6p. The lowest empty state itself is 56% V 3d, 36% Se 4p, 4% Bi 6s, 1% Bi 6p and 3% in other orbitals. The analysis covers only Bi 6s, Bi 6p, V 3d and Se 4p, so any other shell, such as the s of Na and V, counts among the other orbitals, however large its part. The other spin's edge lies 0.39 eV below the top and 1.11 eV above the bottom. The top and the bottom have the same spin.", "The remaining notes are on the crystal's structure and ground state.", "A distortion to a lower symmetry strains the crystal by up to 0.3% and shifts atoms by up to 0.01 Å, which is averaged out in the structure that is given."]}, "run_times": {"this_property": ["Our DFT code, r²SCAN+rVV10 single point with density of states, 2 runs (32 atoms, 245-point k-mesh for the density of states, spin-polarised): 9.4 min (48 k-points) and 16 min (100 k-points) on 16 vCPUs (Intel Xeon)."]}}